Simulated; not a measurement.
{"formula": "Na3ScSb2S6", "space_group": "C2/m", "property": "relaxed structure and formation energy", "method": {"name": "r²SCAN", "program": "dft", "known_error": "On compounds other than oxides and halides in our tests, it missed measured formation enthalpies by 0.06 eV per atom and volumes by 1.6% on average. Its competing phases and elements may have used any of our builds. Put on one zero, their energies agreed within 0.13 meV per atom in nine of ten, but about one magnetic run in fifty ended in another state."}, "notes": ["A learned potential took the relaxation's first steps, and DFT finished it. No distortion of lower symmetry was looked for, except any that an order of spins or orbitals brings, so the crystal may be unstable against one.", "The values with spin–orbit coupling rest on a further run, with no atom moved. All the others leave it out.", "The hull is built from a list of measured and predicted phases of these elements, in the same method. Most of those were relaxed by a learned potential and then loosely by DFT, which in a few left the potential's cell as it was.", "In our tests the cohesive energies of 22 transition metals missed by 0.4 eV per atom on average, and a compound carries its elements' errors in proportion.", "A label such as Na1 counts that element's sites, in the structure's order.", "Our list of phases has no other structure of this formula, so none was compared.", "The gap in r²SCAN is typically 20 to 30% too narrow, by our tests."], "structure": {"cell": {"a": 6.78, "b": 11.752, "c": 6.981, "beta": 108.95}, "sites": [["Na", "2a", 0, 0, 0], ["Na", "4g", 0, 0.3286, 0], ["Sc", "2d", 0, 0.5, 0.5], ["Sb", "4h", 0, 0.1659, 0.5], ["S", "4i", 0.256, 0, 0.7251], ["S", "8j", 0.2348, 0.3406, 0.7252]], "relaxed_in": "r²SCAN", "before_relaxation": {"source": "a calculated one from the Alexandria database", "space_group": "C2/m", "cell": {"a": 6.809, "b": 11.803, "c": 7.046, "beta": 108.87}, "sites": [["Na", "2a", 0, 0, 0], ["Na", "4g", 0, 0.3281, 0], ["Sc", "2d", 0, 0.5, 0.5], ["Sb", "4h", 0, 0.1658, 0.5], ["S", "4i", 0.2558, 0, 0.7234], ["S", "8j", 0.2341, 0.3408, 0.7236]]}}, "values": {"formation_energy_eV_per_atom": -1.17, "energy_above_hull_meV_per_atom": 41, "cohesive_energy_eV_per_atom": 3.68, "band_gap_eV": 1.71, "gap_is_direct": false, "least_direct_gap_eV": 1.89, "density_g_per_cm3": 3.47, "volume_Å3_per_atom": 21.92, "magnetic_order": "none", "formation_energy_with_spin_orbit_eV_per_atom": -1.165, "band_gap_with_spin_orbit_eV": 1.64, "least_direct_gap_with_spin_orbit_eV": 1.82, "dimensions_of_bonding": 3, "is_polar": false, "nearest_neighbours_Å": {"Sc–S": 2.62, "Sb–S": 2.74, "Na–S": 2.86}, "neighbours": {"Na1": "6 S (4 at 2.86 and 2 at 2.98 Å) [NaS₆ octahedron, angles 82 to 98°]", "Na2": "6 S (2 at 2.87, 2 at 2.90 and 2 at 2.94 Å) [NaS₆ octahedron, angles 81 to 97°]", "Sc": "6 S (4 at 2.62 and 2 at 2.63 Å) [ScS₆ octahedron]", "Sb": "6 S (2 at 2.74, 2 at 2.75 and 2 at 2.76 Å) [SbS₆ octahedron, angles 84 to 94°]", "S1": "1 Sc at 2.63 Å, 2 Sb at 2.74 Å and 3 Na (2 at 2.90 and 1 at 2.98 Å)", "S2": "1 Sc at 2.62 Å, 2 Sb at 2.75 and 2.76 Å and 3 Na (1 at 2.86, 1 at 2.87 and 1 at 2.94 Å)"}, "shortest_distances_of_other_pairs_Å": {"Na–Na": 3.86, "Sb–Sb": 3.9, "Sc–Sb": 3.91, "Na–Sb": 3.98, "Na–Sc": 4.0}, "lowest_mixture_of_other_formulas": [{"formula": "NaSbS2", "space_group": "C2/c", "share_of_atoms": 0.667, "formation_energy_eV_per_atom": -0.808, "structure_is_from": "the Materials Project"}, {"formula": "NaScS2", "space_group": "R-3m", "share_of_atoms": 0.333, "formation_energy_eV_per_atom": -2.018, "structure_is_from": "the Materials Project"}], "energy_above_that_mixture_meV_per_atom": 41}, "notes_on_the_results": {"notes": ["Through its 6 S, each Na shares edges with 6 Na, 2 Sc and 4 Sb, and corners with 2 Sc and 4 Sb. Through its 6 S, Sc shares edges with 6 Na and 6 Sb, and corners with 6 Na. Through its 6 S, Sb shares edges with 6 Na, 3 Sc and 3 Sb, and corners with 6 Na.", "The formation energy is relative to bcc Na, hcp Sc (ferromagnetic in r²SCAN, unlike the real metal; the moments lower that metal by about 40 meV per Sc atom), rhombohedral Sb and orthorhombic S₈.", "No moments survive from a start with parallel spins.", "The band gap is indirect, from the zone-boundary point k = (0, 1, 0) to a point near k = (0, 0, 0.16). The least direct gap lies at a point near k = (0.03, 0, 0.15). Here k is in the reciprocal axes of the conventional cell."]}, "run_times": {"relaxation_and_ground_state": ["The learned potential PET-MAD, first guess at the structure, which DFT may not use (12 atoms): 8 s on 4 vCPUs (AMD EPYC).", "r²SCAN single point, 3 runs (12 atoms): from 11 s (3×3×3 k-mesh) to 32 s (160 k-points) on 4 vCPUs (Intel Xeon), summing to 66 s.", "r²SCAN relaxation (12 atoms, 36 k-points, 5 steps): 23 s on 4 vCPUs (Intel Xeon).", "r²SCAN single point with band energies (12 atoms, 36 k-points, bands at 68 k-points): 8 s on 16 vCPUs (Intel Xeon).", "r²SCAN single point with band energies, 3 runs (12 atoms, 36 k-points): from 16 s (bands at 21 k-points) to 19 s (bands at 17 k-points) on 4 vCPUs (Intel Xeon), summing to 53 s.", "r²SCAN+SOC single point with band energies (12 atoms, 3×3×3 k-mesh, bands at 14 k-points): 19 s on 16 vCPUs (Intel Xeon).", "Together these used 17 vCPU-minutes."]}}